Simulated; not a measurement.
{"formula": "Fe2SbSe3", "space_group": "Pm", "property": "relaxed structure and formation energy", "method": {"name": "r²SCAN", "program": "dft", "known_error": "On magnetic metals in our tests, it missed measured formation enthalpies by 0.08 eV per atom and volumes by 2% on average. Its competing phases and elements may have used any of our builds. Put on one zero, their energies agreed within 0.13 meV per atom in nine of ten, but about one magnetic run in fifty ended in another state."}, "notes": ["A learned potential took the relaxation's first steps, and DFT finished it. No distortion of lower symmetry was looked for, except any that an order of spins or orbitals brings, so the crystal may be unstable against one.", "The values with spin–orbit coupling rest on a further run, with no atom moved and the spins started along c. All the others leave it out.", "The hull is built from a list of measured and predicted phases of these elements, in the same method. Most of those were relaxed by a learned potential and then loosely by DFT, which in a few left the potential's cell as it was.", "In our tests the cohesive energies of 22 transition metals missed by 0.4 eV per atom on average, and a compound carries its elements' errors in proportion.", "The states at the Fermi level are averaged over about 0.1 eV.", "A label such as Fe1 counts that element's sites, in the structure's order.", "Our list of phases has no other structure of this formula, so none was compared.", "A non-collinear magnetic order, of which none was calculated, may be lower.", "Without a U, r²SCAN can turn an insulating sulfide or selenide with moments into a metal, as r²SCAN did GaV₄S₈ in our tests, though most such metals had no gap in HSE06 either.", "r²SCAN can give a metal moments that are too large, or that the real one lacks, and can choose the wrong order."], "structure": {"cell": {"a": 5.356, "b": 3.63, "c": 6.289, "beta": 95.91}, "sites": [["Fe", "1a", 0, 0, 0], ["Fe", "1b", 0.472, 0.5, 0.5227], ["Sb", "1a", 0.7888, 0, 0.3729], ["Se", "1a", 0.198, 0, 0.6468], ["Se", "1b", 0.267, 0.5, 0.1609], ["Se", "1b", 0.713, 0.5, 0.8631]], "relaxed_in": "r²SCAN", "before_relaxation": {"source": "a calculated one from the Open Quantum Materials Database", "space_group": "Pm", "cell": {"a": 5.071, "b": 3.517, "c": 5.956, "beta": 92.62}, "sites": [["Fe", "1a", 0, 0, 0], ["Fe", "1b", 0.4736, 0.5, 0.5201], ["Sb", "1a", 0.7808, 0, 0.3666], ["Se", "1a", 0.1991, 0, 0.6508], ["Se", "1b", 0.27, 0.5, 0.1492], ["Se", "1b", 0.7095, 0.5, 0.8716]]}}, "values": {"formation_energy_eV_per_atom": -0.205, "energy_above_hull_meV_per_atom": 157, "cohesive_energy_eV_per_atom": 3.45, "band_gap_eV": 0.0, "states_at_fermi_level_per_eV_per_atom": 0.56, "unenhanced_sommerfeld_coefficient_mJ_per_K2_per_mol_of_atoms": 1.31, "density_g_per_cm3": 6.42, "volume_Å3_per_atom": 20.27, "magnetic_order": "antiferromagnetic", "kind_of_order_is_decided_in_this_method": true, "net_moment_μB_per_formula_unit": 0.0, "formation_energy_with_spin_orbit_eV_per_atom": -0.204, "band_gap_with_spin_orbit_eV": 0.0, "states_at_fermi_level_with_spin_orbit_per_eV_per_atom": 0.56, "dimensions_of_bonding": 3, "is_polar": true, "nearest_neighbours_Å": {"Fe–Se": 2.38, "Sb–Se": 2.64}, "neighbours": {"Fe1": "5 Se (2 at 2.46, 2 at 2.47 and 1 at 2.56 Å) and 1 Sb at 2.71 Å", "Fe2": "4 Se (1 at 2.38, 1 at 2.42 and 2 at 2.51 Å) and 2 Sb at 2.72 Å [FeSe₄, with angles of 90, 93, 94 and 174°]", "Sb": "1 Se at 2.64 Å and 3 Fe (1 at 2.71 and 2 at 2.72 Å) [4 more Se at 3.48 to 3.51 Å]", "Se1": "3 Fe (2 at 2.51 and 1 at 2.56 Å) and 1 Sb at 2.64 Å", "Se2": "3 Fe (1 at 2.42 and 2 at 2.46 Å)", "Se3": "3 Fe (1 at 2.38 and 2 at 2.47 Å)"}, "shortest_distances_of_other_pairs_Å": {"Fe–Fe": 3.63, "Sb–Sb": 3.63}, "lowest_mixture_of_other_formulas": [{"formula": "Fe4Se5", "space_group": "P4/n", "share_of_atoms": 0.75, "formation_energy_eV_per_atom": -0.429, "structure_is_from": "our own calculations"}, {"formula": "Sb2Se3", "space_group": "Pnma", "share_of_atoms": 0.139, "formation_energy_eV_per_atom": -0.287, "structure_is_from": "the Materials Project"}, {"formula": "Sb", "share_of_atoms": 0.111}], "energy_above_that_mixture_meV_per_atom": 157}, "notes_on_the_results": {"notes": ["Through its 5 Se, Fe1 shares edges with 2 Fe, and corners with 6 Fe (Fe–Se–Fe 125°). Through its 4 Se, Fe2 shares corners with 8 Fe (Fe–Se–Fe 93 to 125°). That count leaves out Sb.", "The formation energy is relative to ferromagnetic bcc Fe, rhombohedral Sb and trigonal Se."]}, "run_times": {"relaxation_and_ground_state": ["The learned potential PET-OMat, first guess at the structure, which DFT may not use (6 atoms): 9 s on 4 vCPUs (AMD EPYC).", "r²SCAN single point, 20 runs (6 atoms): from 14 s (90 k-points, spin-polarised) to 62 s (420 k-points, spin-polarised, light settings) on 4 vCPUs (AMD EPYC), summing to 12 min.", "r²SCAN single point, 28 runs (spin-polarised): from 11 s (6 atoms, 490 k-points, light settings) to 43 s (12 atoms, 378 k-points) on 16 vCPUs (AMD EPYC), summing to 10 min.", "r²SCAN relaxation, 9 runs (spin-polarised): from 24 s (6 atoms, 360 k-points, 7 steps) to 48 s (6 atoms, 720 k-points, 6 steps) on 16 vCPUs (AMD EPYC), summing to 5.1 min.", "r²SCAN single point with band energies (12 atoms, 378 k-points, bands at 264 k-points, spin-polarised): 82 s on 16 vCPUs (AMD EPYC).", "r²SCAN single point with density of states (12 atoms, 80 k-points, 640-point k-mesh for the density of states, spin-polarised): 37 s on 16 vCPUs (AMD EPYC).", "r²SCAN+SOC single point with density of states (12 atoms, 80 k-points, 640-point k-mesh for the density of states): 83 s on 16 vCPUs (AMD EPYC).", "Together these used 5.8 vCPU-hours."]}}